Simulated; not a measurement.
{"series": "Exchange of hydroxide, oxide or water for HF, to give M(V) with 1 × fluoride, at a net charge of −1", "what_changes": "the element M", "about": "These values are gathered from the members' own records, and the series may have further members that aren't given here. A pair of members is compared in the methods that have both. The methods disagree on it if two put it in opposite orders, each by more than any stated margin, and it's otherwise too close to tell if one is within that margin. Signs are counted likewise. A percentage is null where the mean size is within the margin. Agreement between methods doesn't show that they're right.", "quantities": [{"quantity": "log₁₀ K of exchange, with 12 outer waters", "methods_and_checks": ["Single points in def2-TZVPD and SMD water, with any CCSD(T) in a local approximation (DLPNO) and near its basis limit, on B3LYP-D4's structures and vibrations of the lowest forms that a learned potential proposed, at 25 °C. Any CCSD(T) has ωB97M-V's outer waters. All methods share their arrangements, which scatter by about 6 kJ/mol a solute, so small differences between members may be chance. We found too few measured constants of this sort to check it. As a rough guide, this is the check of our binding constants. Against 553 binding constants that were measured, or follow from measured constants, ωB97M-V's values with 12 outer waters were 2.5 powers of ten off on average (50% of their mean size), with a mean error of +1.8.", {"for": ["V", "Nb", "Ta"], "about": "The local approximation can err more for a metal's oxo ions than for other species. On seven such reactions it was within 0.04 eV of canonical CCSD(T) for four, and off by 1.0, 2.2 and 2.3 powers of ten for the rest, the last being for HMnO₄'s pKa with no outer waters, which it puts at −2.0 against the canonical −4.3 (about 50% off)."}], "members": [{"member": "V", "note": "[VO₂(OH)₂]⁻ + HF ⇌ [VO₂F(OH)]⁻ + H₂O. Its record lists a doubt.", "ωB97M-V": 4.2, "PBE0-D3(BJ)": 3.5, "r²SCAN-D4": 2.4, "CCSD(T)": 3.8}, {"member": "Nb", "note": "[NbO(OH)₄(H₂O)]⁻ + HF ⇌ [NbOF(OH)₃(H₂O)]⁻ + H₂O.", "ωB97M-V": 5.7, "PBE0-D3(BJ)": 5.2, "r²SCAN-D4": 3.7, "CCSD(T)": 5.4}, {"member": "Mo", "note": "[MoO(OH)₄]⁻ + HF ⇌ [MoOF(OH)₃(H₂O)]⁻.", "ωB97M-V": 4.5, "PBE0-D3(BJ)": 1.4, "r²SCAN-D4": 2.0}, {"member": "Sb", "note": "[Sb(OH)₆]⁻ + HF ⇌ [SbF(OH)₅]⁻ + H₂O.", "ωB97M-V": 4.1, "PBE0-D3(BJ)": 3.4, "r²SCAN-D4": 2.5, "CCSD(T)": 3.7}, {"member": "Ta", "note": "[TaO(OH)₄(H₂O)]⁻ + HF ⇌ [TaF(OH)₅]⁻ + H₂O.", "ωB97M-V": 7.1, "PBE0-D3(BJ)": 6.2, "r²SCAN-D4": 6.4}]}, {"quantity": "log₁₀ K of exchange, with no outer waters", "methods_and_checks": ["Single points in def2-TZVPD and SMD water, with any CCSD(T) in a local approximation (DLPNO) and near its basis limit, on B3LYP-D4's structures and vibrations of the lowest forms that a learned potential proposed, at 25 °C. Each species' form was chosen by ωB97M-V, allowing for outer waters, and so needn't be its lowest without them, or in another method. We found too few measured constants of this sort to check it. As a rough guide, this is the check of our binding constants. Against 553 binding constants that were measured, or follow from measured constants, ωB97M-V's values with no outer waters were 9.3 powers of ten off on average (185% of their mean size), with a mean error of +9.3.", {"for": ["V", "Nb", "Ta"], "about": "The local approximation can err more for a metal's oxo ions than for other species. On seven such reactions it was within 0.04 eV of canonical CCSD(T) for four, and off by 1.0, 2.2 and 2.3 powers of ten for the rest, the last being for HMnO₄'s pKa with no outer waters, which it puts at −2.0 against the canonical −4.3 (about 50% off)."}], "members": [{"member": "V", "note": "[VO₂(OH)₂]⁻ + HF ⇌ [VO₂F(OH)]⁻ + H₂O. Its record lists a doubt.", "ωB97M-V": 8.0, "PBE0-D3(BJ)": 7.8, "r²SCAN-D4": 8.3, "LC-ωPBE-D3(BJ)": 8.6, "CCSD(T)": 7.6}, {"member": "Nb", "note": "[NbO(OH)₄(H₂O)]⁻ + HF ⇌ [NbOF(OH)₃(H₂O)]⁻ + H₂O.", "ωB97M-V": 11.6, "PBE0-D3(BJ)": 11.3, "r²SCAN-D4": 12.0, "LC-ωPBE-D3(BJ)": 12.0, "CCSD(T)": 11.2}, {"member": "Mo", "note": "[MoO(OH)₄]⁻ + HF ⇌ [MoOF(OH)₃(H₂O)]⁻.", "ωB97M-V": 5.7, "PBE0-D3(BJ)": 4.4, "r²SCAN-D4": 5.8, "LC-ωPBE-D3(BJ)": 5.4}, {"member": "Sb", "note": "[Sb(OH)₆]⁻ + HF ⇌ [SbF(OH)₅]⁻ + H₂O.", "ωB97M-V": 8.5, "PBE0-D3(BJ)": 8.3, "r²SCAN-D4": 8.8, "LC-ωPBE-D3(BJ)": 8.7, "CCSD(T)": 8.2}, {"member": "Ta", "note": "[TaO(OH)₄(H₂O)]⁻ + HF ⇌ [TaF(OH)₅]⁻ + H₂O.", "ωB97M-V": 12.0, "PBE0-D3(BJ)": 11.4, "r²SCAN-D4": 12.4, "LC-ωPBE-D3(BJ)": 12.7}]}, {"quantity": "the product's shortest bond from the centre to that ligand, in Å", "methods_and_checks": ["B3LYP-D4 in C-PCM water, with no outer waters. Each species' form was chosen by ωB97M-V, allowing for outer waters, and so needn't be its lowest without them, or in another method."], "members": [{"member": "V", "note": "In [VO₂F(OH)]⁻.", "B3LYP-D4": 1.808}, {"member": "Nb", "note": "In [NbOF(OH)₃(H₂O)]⁻.", "B3LYP-D4": 1.999}, {"member": "Mo", "note": "In [MoOF(OH)₃(H₂O)]⁻.", "B3LYP-D4": 1.983}, {"member": "Sb", "note": "In [SbF(OH)₅]⁻.", "B3LYP-D4": 1.995}, {"member": "Ta", "note": "In [TaF(OH)₅]⁻.", "B3LYP-D4": 1.981}]}]}